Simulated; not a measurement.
{"formula": "HfIrPdGa", "space_group": "F-43m", "property": "band gap", "method": {"name": "HSE06, without phonons or spin–orbit coupling", "program": "dft", "known_error": "In our tests HSE06 closed several narrow gaps, of up to 0.3 eV, and an optical one of 0.75 eV. A zero can also be false where the real crystal has a lower symmetry."}, "values": {"band_gap_eV": 0.0, "band_gap_with_spin_orbit_eV": null}, "structure": {"cell": {"a": 6.343}, "sites": [["Hf", "4a", 0, 0, 0], ["Ir", "4c", 0.25, 0.25, 0.25], ["Pd", "4d", 0.75, 0.75, 0.75], ["Ga", "4b", 0.5, 0.5, 0.5]], "relaxed_in": "r²SCAN", "starting_structure": "a calculated one from the Alexandria database"}, "ground_state": {"method": "r²SCAN", "program": "dft", "energy_above_hull_meV_per_atom": 84, "band_gap_eV": 0.0, "band_gap_with_spin_orbit_eV": 0.0, "magnetic_order": "none"}, "notes_on_the_results": {"notes": ["HSE06 with spin–orbit coupling wasn't run, since so plain a metal would have no gap with it either."]}, "run_times": {"this_property": ["HSE06 single point with band energies (4 atoms, 6×6×6 k-mesh, bands at 3 k-points): 22 s on 16 vCPUs (Intel Xeon)."]}}